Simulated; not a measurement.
{"formula": "RbNa3SnO4", "space_group": "I4_1/a", "property": "effective masses", "method": {"name": "r²SCAN without spin–orbit coupling or phonons, as the bare bands' conductivity masses, averaged over each edge's carriers at 300 K", "program": "The DFT code and BoltzTraP2 26.3.1", "known_error": "We have no test on bands as narrow as its holes', whose masses depend strongly on the functional, and whose real carriers often hop as small polarons, while in our tests the electrons' masses of 12 semiconductors were 8% off HSE06's."}, "notes": ["A carrier's mass is the harmonic mean over directions.", "The distance to the next band is the least at one k-point, among the states within 0.1 eV of the edge.", "A density-of-states mass gives the effective density of states at 300 K, and can lie under the conductivity mass where a band isn't parabolic.", "Spin–orbit coupling on its heavy atoms can change the masses markedly.", "Values are capped at 50 mₑ. A heavier mass is only rough, and the interpolation's noise can make it far too light.", "Coordinates of k are in the reciprocal axes of the conventional cell.", "The remaining notes are on the crystal's structure and ground state.", "The gap in r²SCAN is typically 20 to 30% too narrow, by our tests."], "caution": "Some of these results are doubtful; see the notes after them.", "values": {"electron_mass_mₑ": 0.43, "electron_masses_by_direction_mₑ": {"in the ab plane": 0.43, "along c": 0.44}, "electron_density_of_states_mass_mₑ": 0.43, "effective_density_of_conduction_states_at_300_K_per_cm3": 7e+18, "conduction_bottom_at": "Γ", "distance_to_the_next_conduction_band_eV": 1.4, "hole_mass_mₑ": "over 50", "hole_masses_by_direction_mₑ": {"in the ab plane": "over 50", "along c": 47}, "hole_density_of_states_mass_mₑ": 25, "effective_density_of_valence_states_at_300_K_per_cm3": 3.1e+21, "valence_top_at": "near k = (0.75, 0.17, 0.08)", "distance_to_the_next_valence_band_eV": 0.0}, "structure": {"origin_choice": 2, "cell": {"a": 12.742, "c": 15.06}, "sites": [["Rb", "16f", 0.229, 0.0128, 0.4148], ["Na", "16f", 0.0034, 0.1132, 0.3199], ["Na", "16f", 0.0215, 0.0913, 0.0573], ["Na", "16f", 0.0307, 0.0895, 0.5643], ["Sn", "16f", 0.0371, 0.0743, 0.8047], ["O", "16f", 0.0396, 0.4006, 0.916], ["O", "16f", 0.0541, 0.4247, 0.6993], ["O", "16f", 0.0806, 0.4261, 0.1854], ["O", "16f", 0.0889, 0.4143, 0.451]], "relaxed_in": "r²SCAN", "starting_structure": "a measured one from the Crystallography Open Database"}, "ground_state": {"method": "r²SCAN", "program": "dft", "energy_above_hull_meV_per_atom": 8, "magnetic_order": "none"}, "notes_on_the_results": {"notes": ["Holes, whose edge lies at a point near k = (0.75, 0.17, 0.08): 53 mₑ in the ab plane and 46.8 along c, with a harmonic mean of 51. Their density-of-states mass, with all bands and valleys, is 24.6 mₑ. At the edge's own wavevector, the next band lies 0.01 eV lower. Among the states within 0.1 eV of the edge, that vertical distance falls to zero.", "HSE06 puts the valence top at Γ, so the holes' masses may differ from these."]}, "run_times": {"this_property": ["r²SCAN single point with band energies, 6 runs (72 atoms, 2×2×2 k-mesh): from 15 s (bands at 1 k-point) to 6.0 min (bands at 320 k-points) on 16 vCPUs, summing to 13 min.", "BoltzTraP2, band interpolation and Boltzmann transport (72 atoms, 46 bands, 146 irreducible k-points): 6 s on 4 vCPUs (AMD EPYC).", "Together these used 3.5 vCPU-hours."]}}